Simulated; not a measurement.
{"formula": "InSe", "space_group": "Pmmn", "property": "optical response and colour of a metal", "method": {"name": "r²SCAN+rVV10", "program": "dft", "known_error": "In our tests on 21 metals, its reflectance near 633 nm missed the measured one by 4 percentage points in the median, but by 19 to 28 in copper, TiN and AuAl₂, and in an earlier test by 38 in VN."}, "notes": ["The spectrum is that of independent particles, without local fields or spin–orbit coupling. The free electrons' damping isn't calculated, but taken as 0.1 eV. The transitions between bands are smeared by 0.1 eV, and their lifetimes, which would smooth peaks and dips, are left out.", "A reflectance is a flat surface's at normal incidence, and the colour is that of its mirror reflection in daylight. They and ε are means over polarisations. The film is free-standing and has that mean ε, and the sunlight is AM1.5G. The sphere is far smaller than the wavelength, and a value for a range is a mean over photon energy.", "The lowest plasmon is taken as the first energy at which ε₁ rises through zero with an ε₂ under 2, or under 5 if that zero is sharp. The strongest peak of energy loss can lie far higher."], "caution": "The crystal's structure or ground state is in some doubt; see the notes after the results.", "structure": {"origin_choice": 2, "cell": {"a": 4.088, "b": 14.727, "c": 5.464}, "sites": [["In", "2a", 0.25, 0.25, 0.2205], ["In", "4e", 0.25, 0.5467, 0.3324], ["Se", "2b", 0.25, 0.75, 0.4835], ["Se", "4e", 0.25, 0.1013, 0.9763]], "relaxed_in": "r²SCAN+rVV10", "starting_structure": "a calculated one from the Alexandria database"}, "values": {"unscreened_plasma_energy_of_free_electrons_eV": 2.47, "least_unscreened_plasma_energy_over_polarisations_eV": 1.09, "polarisation_of_plasmon_and_onset": "along a", "lowest_plasmon_eV": 1.07, "interband_onset_eV": 1.25, "width_of_clear_window_above_plasmon_eV": 0.18, "reflectance_percent": {"450 nm": 38, "550 nm": 37, "633 nm": 34, "650 nm": 33}, "permittivity_at_633_nm": {"ε1": 12, "ε2": 5.4}, "interband_ε2": {"0.5 eV": 0.04, "0.75 eV": 0.19, "1 eV": 0.23, "1.25 eV": 0.61, "1.5 eV": 2.9, "2 eV": 5.7, "3 eV": 11, "5 eV": 8.7}, "colour_CIELAB": {"L*": 67, "a*": -2, "b*": -2, "C*": 3}, "sunlight_absorbed_by_an_opaque_piece_percent": 65, "daylight_through_a_10_nm_film_percent": 41, "width_of_hyperbolic_range_eV": 0.66, "absorption_of_a_small_sphere_in_water_um2_per_um3": {"400 to 700 nm": 9.5, "700 to 1350 nm": 4.3}, "mean_interband_ε2_from_800_to_2500_nm": 0.7}, "ground_state": {"method": "r²SCAN+rVV10", "program": "dft", "energy_above_hull_meV_per_atom": 72, "magnetic_order": "none"}, "notes_on_the_results": {"notes": ["The free electrons' plasma energy is 2.47 eV (3.7 along a, 1.9 along b and 1.1 along c). The plasmon is given for light polarised along a, where the crystal conducts best. With the transitions between bands, the lowest plasmon lies at 1.07 eV, where that polarisation's ε₁ rises through zero and ε₂, with the free electrons' part, is 1.3. By axis, the lowest plasmons are: 1.07 eV along a, 0.55 eV along b and none under 8 eV (a zero at 0.31 eV is too damped) along c.", "Up to 8 eV, the mean ε₂ of the transitions between bands has local peaks of 12 at 2.8 eV and 12 at 4.3 eV. For light polarised along a, the ε₂ of the transitions between bands first reaches 1 at 1.25 eV. It stays under 1 from the plasmon up to 1.24 eV, which is a clear window of 0.18 eV.", "At 633 nm, depending on the polarisation, it reflects 29% along a, 36% along b and 37% along c, a contrast of 8 points.", "Between 0.5 and 5 eV, a small sphere of it in water absorbs with its most prominent peak at 0.96 eV, where its cross-section for each volume is 22 μm² per μm³ and ε is −3.3 + 1.5i for the polarisation that absorbs most. By 5 eV that cross-section has risen further, to 52. The sphere's plasmon needs ε₁ near −3.5 and a small ε₂.", "From 0.36 eV to 1.02 eV the crystal is hyperbolic: ε₁ is negative for one polarisation and positive for another, and in both larger in size than ε₂. The loss matters least at 0.64 eV, where ε is −22 + 5.1i along a, 2.9 + 1.5i along b and 9.1 + 0.51i along c. Its lower end is set by the positive ε₁, and just beyond it ε is 2.4 + 2.6i along c. Its upper end is set by the negative ε₁, and just beyond it ε is −1.1 + 1.3i along a.", "The remaining notes are on the crystal's structure and ground state.", "The crystal lies 72 meV per atom above another structure of this formula, one from the Materials Project in space group R3m."]}, "run_times": {"this_property": ["r²SCAN+rVV10 single point with independent-particle optics (12 atoms, 216 k-points, 108-point k-mesh for the optics, 178 bands, k·p interpolation between the k-points): 55 s on 16 vCPUs (Intel Xeon)."]}}